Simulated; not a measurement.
{"material": "Nb(110) on Nb₂C(01−12) (anti-CdI₂ structure)", "family": "metal films on conducting carbides and nitrides", "design": {"metal": "Nb(110)", "substrate": "Nb2C(01-12)"}, "interface": "Nb(110) on Nb₂C(01−12) (anti-CdI₂ structure)", "metal_structure": "bcc", "model": "A clean film on a clean face, at 0 K. It is strained to a common cell with at least six of its atoms to a layer, and never to a smaller one or a multiple of that, even where the two lattices match, so it usually meets the face at many different sites. The work of adhesion is the work to part them, or twice the metal's surface energy if that is less. The contact angle follows from it by the Young–Dupré equation.", "method": "r²SCAN+rVV10 with PAW at 450 eV, in the DFT code. The learned potential PET-MAD searched for the face's reconstruction and the film's placing, and DFT relaxed the lowest that it found, with the ceramic's lower half held and the film's outer layers rigid. There is no dipole correction. Each material's crystal and surface energy, and an insulator's band edges, were calculated once beforehand, and aren't among this design's timed runs.", "check_against_measurements": {"summary": "The work of adhesion was compared with published wetting, mostly read at second hand (Samsonov 1980, Xiao 1996, Nicholas 1998, Frage 2002, and others). Nearly all is of liquid drops, whose works were divided by 0.78, the median ratio of the liquids' measured tensions to the calculated surface energies. Only six pairs on these crystals were scored, too few for a verdict. Changes between Ag, Cu, Co and Ni on TiN were 0.89 J/m² off, against 1.68 for predicting none. The one change of substrate was 2.7 J/m² off, against a single doubtful angle for Co on ZrN, so the least change is supported only for a change of metal. On TiN and TiC, Ag, Cu, Co and Sn came out 0.5 to 1.2 J/m² too high. Pairs that reacted in the laboratory or were disputed were left out, though some are allowed here, such as Co on TiC. The angle was not scored, and the height is unchecked. Those six are all on the rock salt structure. Two that were found later, Cu on Mo₂C and Ag on Ti₂SnC, were missed by 0.1 and 0.2 J/m². The second was calculated to wet fully, so its value is just twice silver's surface energy. The other structures are unchecked, as are films of Sb, Bi and compounds.", "properties": {"work of adhesion": {"bar": "missed, with an error in a change of 1.30 J/m² where at most 0.45 was allowed, on 4 independent changes where 8 were needed", "least_change_taken_as_resolved": "1.5 J/m²"}}}, "work_of_adhesion_J_per_m2": 3.9, "work_to_part_J_per_m2": 3.9, "work_to_part_before_sides_relax_J_per_m2": 4.69, "work_to_part_by_PET_MAD_J_per_m2": 3.47, "given_back_as_sides_relax_J_per_m2": {"film": 0.63, "ceramic": 0.16}, "contact_angle_degrees": 55, "metal_surface_energy_J_per_m2": 2.48, "ceramic_surface_energy_mean_of_both_faces_J_per_m2": 2.98, "first_layer_above_highest_ceramic_atom_angstrom": 1.93, "first_layer_to_nearest_ceramic_atom": {"Nb–Nb": {"least_angstrom": 2.55, "mean_angstrom": 2.78, "film_atoms": 15, "film_atoms_near_the_least": 11, "near_means_within_angstrom": 0.35}, "Nb–C": {"least_angstrom": 2.24, "mean_angstrom": 3.18, "film_atoms": 15, "film_atoms_near_the_least": 6, "near_means_within_angstrom": 0.35}}, "in_the_top_angstrom_of_a_cell_of_the_bare_face": "2 Nb and 1 C", "area_angstrom2": 114.9, "film_principal_strains": [0.054, -0.0533], "angle_as_laid_between_film_shortest_in_plane_bond_and_face_shortest_repeat_degrees": 10.3, "k_mesh": [3, 2, 1], "crystals": ["Nb₂C is indexed in P-3m1, with a = 3.127 Å, c = 4.972 Å, as DFT relaxed it. It started from the Materials Project's entry mp-2318, which PET-MAD relaxed first."], "structure_relaxed_by_PET_MAD": {"cell_angstrom": [[-6.254, 7.352, 0.0], [-9.381, -7.352, 0.0], [0.0, 0.0, 27.917]], "elements": ["Nb", "Nb", "Nb", "Nb", "Nb", "C", "C", "C", "C", "C", "Nb", "Nb", "Nb", "Nb", "Nb", "Nb", "Nb", "Nb", "Nb", "Nb", "C", "C", "C", "C", "C", "Nb", "Nb", "Nb", "Nb", "Nb", "Nb", "Nb", "Nb", "Nb", "Nb", "C", "C", "C", "C", "C", "Nb", "Nb", "Nb", "Nb", "Nb", "Nb", "Nb", "Nb", "Nb", "Nb", "C", "C", "C", "C", "C", "Nb", "Nb", "Nb", "Nb", "Nb", "Nb", "Nb", "Nb", "Nb", "Nb", "C", "C", "C", "C", "C", "Nb", "Nb", "Nb", "Nb", "Nb", "Nb", "Nb", "Nb", "Nb", "Nb", "Nb", "Nb", "Nb", "Nb", "Nb", "Nb", "Nb", "Nb", "Nb", "Nb", "Nb", "Nb", "Nb", "Nb", "Nb", "Nb", "Nb", "Nb", "Nb", "Nb", "Nb", "Nb", "Nb", "Nb", "Nb", "Nb", "Nb", "Nb", "Nb", "Nb", "Nb", "Nb", "Nb", "Nb", "Nb", "Nb", "Nb", "Nb", "Nb", "Nb", "Nb", "Nb", "Nb", "Nb", "Nb", "Nb", "Nb", "Nb", "Nb", "Nb", "Nb", "Nb", "Nb", "Nb", "Nb"], "positions_angstrom": [[-4.689, -1.923, 5.5], [-7.816, 5.429, 5.5], [-4.689, 5.429, 5.5], [-10.943, -1.923, 5.5], [-7.816, -1.923, 5.5], [-6.252, -3.408, 5.636], [-9.379, 3.944, 5.636], [-6.252, 3.944, 5.636], [-12.506, -3.408, 5.636], [-9.379, -3.408, 5.636], [-10.942, 2.507, 6.082], [-7.815, 2.507, 6.082], [-4.688, 2.507, 6.082], [-10.942, -4.845, 6.082], [-7.815, -4.845, 6.082], [-12.507, 0.142, 7.195], [-9.38, 0.142, 7.195], [-6.253, 0.142, 7.195], [-3.126, 0.142, 7.195], [-9.38, -7.21, 7.195], [-4.69, -1.37, 7.532], [-7.817, 5.982, 7.532], [-14.071, -1.37, 7.532], [-10.944, -1.37, 7.532], [-7.817, -1.37, 7.532], [-6.254, -2.864, 7.851], [-9.38, 4.488, 7.851], [-6.254, 4.488, 7.851], [-12.507, -2.864, 7.851], [-9.38, -2.864, 7.851], [-10.944, 2.136, 9.018], [-7.817, 2.136, 9.018], [-4.69, 2.136, 9.018], [-10.944, -5.215, 9.018], [-7.817, -5.215, 9.018], [-12.508, 0.628, 9.327], [-9.381, 0.628, 9.327], [-6.254, 0.628, 9.327], [-3.127, 0.628, 9.327], [-9.381, -6.724, 9.327], [-4.685, -0.886, 9.661], [-1.556, -0.874, 9.646], [-14.072, -0.866, 9.644], [-10.954, -0.872, 9.644], [-7.817, -0.884, 9.65], [-6.256, -3.192, 10.931], [-9.386, 4.134, 10.843], [-6.25, 4.102, 10.8], [-12.512, -3.236, 10.825], [-9.392, -3.211, 10.865], [-10.955, 2.618, 11.103], [-7.813, 2.594, 11.089], [-4.681, 2.587, 11.116], [-10.95, -4.735, 11.148], [-7.826, -4.7, 11.195], [-12.548, 1.135, 11.487], [-9.386, 1.101, 11.442], [-6.22, 1.069, 11.465], [-3.112, 1.074, 11.501], [-9.388, -6.226, 11.507], [-4.65, -1.27, 12.989], [-7.779, 6.052, 12.705], [-14.077, -1.225, 12.656], [-10.985, -1.135, 12.667], [-7.866, -1.126, 12.693], [-6.257, -2.674, 13.245], [-9.339, 4.552, 12.996], [-6.236, 4.599, 12.943], [-12.524, -2.669, 12.967], [-9.439, -2.607, 13.001], [-10.882, 2.999, 13.176], [-7.778, 3.016, 13.159], [-4.698, 3.121, 13.188], [-10.998, -4.174, 13.241], [-7.859, -4.121, 13.328], [-20.982, -3.585, 15.557], [-23.518, -4.364, 15.904], [-14.876, 0.294, 14.983], [-17.578, -0.039, 15.165], [-20.19, -0.61, 15.681], [-22.762, -1.4, 15.297], [-25.437, -1.93, 15.155], [-16.787, 2.634, 15.749], [-19.49, 2.221, 15.568], [-22.218, 1.536, 15.167], [-25.007, 1.064, 14.97], [-21.513, -6.646, 14.934], [-18.908, 5.095, 15.163], [-21.785, 4.75, 15.179], [-18.346, -2.974, 15.244], [-19.697, -4.943, 17.659], [-22.375, -5.498, 17.816], [-13.765, -0.973, 17.588], [-16.463, -1.447, 17.646], [-19.136, -1.963, 17.8], [-21.863, -2.436, 17.81], [-24.608, -2.876, 17.84], [-15.807, 1.396, 17.804], [-18.559, 1.016, 17.78], [-21.336, 0.555, 17.763], [-24.019, 0.018, 17.614], [-26.674, -0.482, 17.55], [-17.947, 4.0, 17.787], [-20.679, 3.507, 17.71], [-23.342, 2.962, 17.599], [-20.835, -3.66, 20.087], [-23.545, -4.151, 20.087], [-14.79, 0.26, 20.087], [-17.5, -0.23, 20.087], [-20.21, -0.72, 20.087], [-22.92, -1.21, 20.087], [-25.63, -1.7, 20.087], [-16.874, 2.711, 20.087], [-19.584, 2.221, 20.087], [-22.294, 1.731, 20.087], [-25.004, 1.241, 20.087], [-21.461, -6.601, 20.087], [-18.959, 5.162, 20.087], [-21.669, 4.672, 20.087], [-18.125, -3.17, 20.087], [-19.793, -4.886, 22.417], [-22.503, -5.376, 22.417], [-13.748, -0.965, 22.417], [-16.458, -1.455, 22.417], [-19.168, -1.945, 22.417], [-21.878, -2.435, 22.417], [-24.588, -2.925, 22.417], [-15.832, 1.486, 22.417], [-18.542, 0.996, 22.417], [-21.252, 0.506, 22.417], [-23.962, 0.016, 22.417], [-26.672, -0.475, 22.417], [-17.917, 3.936, 22.417], [-20.627, 3.446, 22.417], [-23.337, 2.956, 22.417]]}, "structure_relaxed_by_DFT": {"cell_angstrom": [[-6.254, 7.352, 0.0], [-9.381, -7.352, 0.0], [0.0, 0.0, 27.917]], "elements": ["Nb", "Nb", "Nb", "Nb", "Nb", "C", "C", "C", "C", "C", "Nb", "Nb", "Nb", "Nb", "Nb", "Nb", "Nb", "Nb", "Nb", "Nb", "C", "C", "C", "C", "C", "Nb", "Nb", "Nb", "Nb", "Nb", "Nb", "Nb", "Nb", "Nb", "Nb", "C", "C", "C", "C", "C", "Nb", "Nb", "Nb", "Nb", "Nb", "Nb", "Nb", "Nb", "Nb", "Nb", "C", "C", "C", "C", "C", "Nb", "Nb", "Nb", "Nb", "Nb", "Nb", "Nb", "Nb", "Nb", "Nb", "C", "C", "C", "C", "C", "Nb", "Nb", "Nb", "Nb", "Nb", "Nb", "Nb", "Nb", "Nb", "Nb", "Nb", "Nb", "Nb", "Nb", "Nb", "Nb", "Nb", "Nb", "Nb", "Nb", "Nb", "Nb", "Nb", "Nb", "Nb", "Nb", "Nb", "Nb", "Nb", "Nb", "Nb", "Nb", "Nb", "Nb", "Nb", "Nb", "Nb", "Nb", "Nb", "Nb", "Nb", "Nb", "Nb", "Nb", "Nb", "Nb", "Nb", "Nb", "Nb", "Nb", "Nb", "Nb", "Nb", "Nb", "Nb", "Nb", "Nb", "Nb", "Nb", "Nb", "Nb", "Nb", "Nb", "Nb", "Nb"], "positions_angstrom": [[-4.689, -1.923, 5.5], [-7.816, 5.429, 5.5], [-4.689, 5.429, 5.5], [-10.943, -1.923, 5.5], [-7.816, -1.923, 5.5], [-6.252, -3.408, 5.636], [-9.379, 3.944, 5.636], [-6.252, 3.944, 5.636], [-12.506, -3.408, 5.636], [-9.379, -3.408, 5.636], [-10.942, 2.507, 6.082], [-7.815, 2.507, 6.082], [-4.688, 2.507, 6.082], [-10.942, -4.845, 6.082], [-7.815, -4.845, 6.082], [-12.507, 0.142, 7.195], [-9.38, 0.142, 7.195], [-6.253, 0.142, 7.195], [-3.126, 0.142, 7.195], [-9.38, -7.21, 7.195], [-4.69, -1.37, 7.532], [-7.817, 5.982, 7.532], [-14.071, -1.37, 7.532], [-10.944, -1.37, 7.532], [-7.817, -1.37, 7.532], [-6.254, -2.864, 7.851], [-9.38, 4.488, 7.851], [-6.254, 4.488, 7.851], [-12.507, -2.864, 7.851], [-9.38, -2.864, 7.851], [-10.944, 2.136, 9.018], [-7.817, 2.136, 9.018], [-4.69, 2.136, 9.018], [-10.944, -5.215, 9.018], [-7.817, -5.215, 9.018], [-12.508, 0.628, 9.327], [-9.381, 0.628, 9.327], [-6.254, 0.628, 9.327], [-3.127, 0.628, 9.327], [-9.381, -6.724, 9.327], [-4.69, -0.889, 9.66], [-1.556, -0.879, 9.643], [-14.073, -0.872, 9.638], [-10.956, -0.878, 9.634], [-7.826, -0.885, 9.639], [-6.247, -3.188, 10.929], [-9.374, 4.145, 10.835], [-6.23, 4.112, 10.792], [-12.485, -3.234, 10.824], [-9.38, -3.214, 10.869], [-10.953, 2.63, 11.079], [-7.811, 2.613, 11.07], [-4.668, 2.594, 11.109], [-10.931, -4.742, 11.139], [-7.816, -4.71, 11.17], [-12.554, 1.139, 11.483], [-9.392, 1.116, 11.434], [-6.23, 1.09, 11.45], [-3.101, 1.084, 11.48], [-9.382, -6.234, 11.502], [-4.643, -1.25, 12.925], [-7.75, 6.065, 12.658], [-14.044, -1.216, 12.6], [-10.967, -1.124, 12.61], [-7.855, -1.11, 12.634], [-6.234, -2.649, 13.194], [-9.335, 4.59, 12.961], [-6.217, 4.62, 12.897], [-12.505, -2.65, 12.921], [-9.414, -2.587, 12.97], [-10.866, 3.009, 13.166], [-7.778, 3.044, 13.148], [-4.697, 3.144, 13.173], [-10.986, -4.148, 13.24], [-7.829, -4.095, 13.313], [-20.984, -3.508, 15.464], [-23.49, -4.325, 15.862], [-14.888, 0.324, 14.851], [-17.54, -0.039, 15.108], [-20.178, -0.559, 15.622], [-22.764, -1.354, 15.229], [-25.446, -1.881, 15.125], [-16.758, 2.665, 15.697], [-19.474, 2.22, 15.46], [-22.237, 1.529, 15.042], [-25.007, 1.061, 14.89], [-21.53, -6.616, 14.801], [-18.909, 5.128, 15.119], [-21.766, 4.77, 15.126], [-18.305, -2.986, 15.205], [-19.676, -4.916, 17.569], [-22.336, -5.473, 17.706], [-13.775, -0.946, 17.47], [-16.454, -1.424, 17.557], [-19.123, -1.935, 17.686], [-21.846, -2.41, 17.718], [-24.612, -2.859, 17.75], [-15.798, 1.396, 17.678], [-18.58, 1.035, 17.661], [-21.37, 0.568, 17.648], [-24.043, 0.031, 17.53], [-26.683, -0.452, 17.449], [-17.964, 4.01, 17.708], [-20.674, 3.512, 17.62], [-23.336, 2.968, 17.5], [-20.834, -3.653, 19.951], [-23.544, -4.143, 19.951], [-14.789, 0.268, 19.951], [-17.499, -0.222, 19.951], [-20.209, -0.712, 19.951], [-22.919, -1.202, 19.951], [-25.629, -1.692, 19.951], [-16.874, 2.719, 19.951], [-19.584, 2.229, 19.951], [-22.294, 1.738, 19.951], [-25.004, 1.248, 19.951], [-21.46, -6.594, 19.951], [-18.958, 5.169, 19.951], [-21.668, 4.679, 19.951], [-18.124, -3.163, 19.951], [-19.792, -4.878, 22.281], [-22.502, -5.368, 22.281], [-13.747, -0.957, 22.281], [-16.457, -1.447, 22.281], [-19.167, -1.937, 22.281], [-21.877, -2.428, 22.281], [-24.587, -2.918, 22.281], [-15.831, 1.494, 22.281], [-18.541, 1.003, 22.281], [-21.251, 0.513, 22.281], [-23.961, 0.023, 22.281], [-26.671, -0.467, 22.281], [-17.916, 3.944, 22.281], [-20.626, 3.454, 22.281], [-23.336, 2.964, 22.281]]}, "run_times": ["search of a film's placings with PET-MAD (135 atoms): 79 s on 16 vCPUs (AMD EPYC).", "r²SCAN+rVV10 relaxation of a slab, 5 runs (60 to 135 atoms): 36 to 608 s each on 16 vCPUs (AMD EPYC)."]}